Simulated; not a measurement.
{"material": "amorphous Ge₂₅In₁₈Te₅₇", "family": "selector and phase-change alloys", "design": {"base": "Te", "second": "Ge", "second_percent": 25, "third": "In", "third_percent": 18, "fourth": null, "fourth_percent": 0}, "nominal_atomic_percent": {"Ge": 25.0, "In": 18.0, "Te": 57.0}, "method": "One cell of this glass, which learned potentials quenched from the melt and DFT then relaxed. One cell's values scatter about the glass's. The melts were cooled under a load, which was chosen to bring six trial glasses near their measured densities. So fast a quench leaves more disorder than a real glass has, and the composition may really crystallise or unmix. The cells were relaxed in r²SCAN+rVV10 at one k-point, without spin, first by VASP and then more tightly by our DFT code, which moved this cell's atoms by up to 0.73 Å. The density, the neighbours, the spectrum and HSE06's levels are our DFT code's, of the cells as it left them. The moduli, the formation energy and any dielectric constant are VASP's, of the cells as VASP had left them. A cell counts as relaxed if no force is over 0.15 eV/Å. A learned potential proposes how the ions follow a strain or a field, and directions in which it slides are pinned. That can leave one cell's modulus a fifth too high. The moduli are Voigt's averages, an upper bound. Neighbours are counted within 0.4 Å of the sum of their covalent radii but not across four-membered rings, and their means are over the atoms. The mean bond length averages each kind of bond's median. The formation energy is from the elements' crystals and molecules, whose runs had their own cutoff and k-meshes, with no correction. The electrons' responses are plain r²SCAN's. The spectrum is our DFT code's, of independent electrons on a 2×2×2 mesh, with the empty bands raised by HSE06's shift. Tauc's line is fitted where α is 100,000 to 400,000 per cm. The index is at 1550 nm, from that spectrum alone. The index leaves out the defects' absorption, below the Tauc gap or under 0.25 eV in r²SCAN. A nearly gapless cell's index can be a fifth from the others'. In plain r²SCAN this cell's gap is 0.56 eV at Γ, but 0.42 eV on the spectrum's mesh, so a gap at Γ overstates its band gap.", "check_against_measurements": {"summary": "Against measurements on chalcogenide films and glasses, this method's mean error, and its root-mean-square error in a change, were: density 3% low and 4% (32 cases, and 1 with no value); Young's modulus 14% low and 20% (32 cases); index 7% high and 11% (18 cases); dielectric constant κ 4% high and 24% (8 cases, and 2 with no value); Tauc gap 22% low and 29% (27 cases). Over amorphous materials of all sorts, they were 1% high and 2% for 50 bond lengths, and 1% high and 13% for 53 coordination numbers. Between like materials the Tauc gap did no better than predicting no change. There were too few cases to judge dielectric constant κ. No formation energy or thermal conductivity was compared. The check didn't have our DFT code's relaxation, spectra and levels, so the errors with those are untested.", "properties": {"density": {"bar": "met", "least_change_taken_as_resolved": "10%"}, "Young's modulus": {"bar": "missed, with an error in a change of 20%, against a bar of 13% and 44% for predicting no change", "least_change_taken_as_resolved": "22%"}, "refractive index": {"bar": "missed, with an error in a change of 11%, against a bar of 3.5% and 22% for predicting no change", "least_change_taken_as_resolved": "13%"}, "mean bond length": {"bar": "missed, with an error in a change of 2.7% among films, against a bar of 2% and 22% for predicting no change", "least_change_taken_as_resolved": "4%"}, "mean coordination number": {"bar": "missed, with an error in a change of 13% (15% among films), against a bar of 10% and 69% for predicting no change", "least_change_taken_as_resolved": "17%"}}, "failed": {"Tauc gap, between like materials": "an error in a change of 29%, against a bar of 9% and 24% for predicting no change"}}, "atoms_in_the_cell": {"Ge": 25, "In": 18, "Te": 57}, "density_g_per_cm3": 5.614, "youngs_modulus_gpa": null, "mean_coordination": 3.26, "mean_bond_length_angstrom": 2.801, "formation_energy_ev_per_atom": -0.103, "refractive_index": 4.102, "tauc_gap_ev": 0.632, "bulk_modulus_gpa": null, "shear_modulus_gpa": null, "hse06_gap_between_levels_at_gamma_ev": 0.809, "failures": ["It gave no response to a field. As VASP had left it, its ε∞ was very uneven or far too large, as a level in the gap can make it, and is left out."], "structure_from_the_learned_potential": {"cubic_cell_side_angstrom": 14.761, "positions_angstrom": {"Ge": [[2.277, 8.386, 5.228], [3.408, 0.686, 10.966], [9.916, 5.668, 10.886], [8.709, 12.064, 6.03], [10.424, 5.376, 14.045], [5.676, 6.668, 7.684], [2.498, 8.048, 8.598], [8.677, 12.66, 2.426], [11.933, 6.575, 7.343], [14.471, 3.303, 13.698], [10.395, 6.084, 3.526], [13.758, 0.99, 14.348], [2.1, 5.677, 13.151], [9.429, 9.159, 0.857], [9.893, 12.73, 9.345], [1.768, 3.791, 3.678], [1.933, 14.186, 7.695], [9.048, 4.889, 6.818], [0.618, 13.805, 14.166], [7.27, 1.157, 4.88], [13.953, 13.717, 2.757], [0.864, 6.897, 6.671], [9.141, 8.881, 8.727], [7.712, 0.879, 14.241], [5.815, 11.148, 14.74]], "In": [[13.581, 9.851, 4.29], [5.905, 13.425, 7.437], [13.549, 6.87, 1.501], [13.318, 13.208, 10.38], [2.612, 0.301, 5.138], [13.065, 13.742, 6.496], [1.724, 3.847, 8.117], [6.181, 4.004, 11.964], [2.104, 11.105, 1.555], [14.542, 6.683, 12.023], [10.421, 13.194, 12.94], [6.416, 4.919, 3.639], [4.417, 2.578, 1.46], [7.703, 1.099, 10.373], [5.869, 8.036, 11.919], [12.993, 3.588, 6.03], [2.209, 10.22, 11.847], [5.633, 10.305, 4.669]], "Te": [[11.408, 7.668, 9.74], [11.656, 0.021, 8.69], [5.312, 13.934, 4.731], [12.331, 0.789, 1.702], [10.812, 8.036, 13.531], [3.08, 13.75, 0.44], [1.402, 12.435, 4.191], [8.09, 6.619, 2.177], [7.579, 9.814, 13.36], [5.219, 2.404, 9.756], [9.475, 14.658, 3.888], [8.448, 10.425, 3.822], [3.818, 5.19, 2.432], [13.669, 8.724, 6.875], [10.679, 10.885, 7.48], [8.267, 0.078, 7.821], [2.135, 1.116, 2.303], [14.492, 5.555, 4.501], [0.374, 8.709, 10.147], [3.533, 5.7, 9.354], [6.495, 13.382, 1.211], [0.896, 4.899, 0.694], [3.848, 13.223, 9.272], [10.289, 3.349, 5.088], [1.844, 3.187, 12.214], [1.166, 1.297, 9.383], [4.746, 7.52, 5.057], [10.51, 11.878, 0.715], [4.806, 5.983, 13.559], [13.782, 4.516, 8.566], [12.524, 4.578, 12.342], [4.3, 12.185, 12.909], [12.137, 12.297, 4.235], [12.156, 0.621, 12.335], [14.301, 1.189, 5.297], [0.152, 12.201, 8.0], [11.584, 8.562, 2.744], [2.025, 8.861, 14.229], [7.338, 6.306, 10.218], [9.218, 7.49, 6.34], [7.046, 2.389, 2.447], [13.705, 8.603, 13.957], [4.715, 9.73, 1.884], [6.73, 10.708, 7.378], [10.064, 3.859, 8.924], [1.049, 12.96, 11.727], [11.771, 4.672, 1.568], [5.168, 1.7, 13.663], [3.016, 10.857, 5.899], [4.372, 9.559, 10.102], [11.572, 11.212, 11.311], [7.737, 13.685, 12.222], [8.775, 2.854, 12.321], [14.093, 11.926, 0.657], [1.008, 8.676, 2.878], [3.247, 3.097, 5.867], [6.503, 4.281, 6.51]]}}, "structure_relaxed_by_dft": {"cubic_cell_side_angstrom": 14.888, "positions_angstrom": {"Ge": [[2.619, 8.726, 5.57], [3.427, 0.99, 11.143], [9.757, 5.994, 10.83], [8.905, 12.27, 6.071], [10.088, 5.642, 14.031], [5.039, 6.326, 7.685], [2.142, 7.844, 9.22], [8.844, 12.795, 2.403], [12.165, 6.671, 7.217], [14.594, 3.295, 13.518], [10.412, 6.146, 3.49], [14.003, 0.958, 14.567], [2.158, 5.622, 13.311], [9.349, 9.343, 0.593], [10.092, 12.739, 9.338], [1.725, 3.9, 3.625], [2.091, 14.486, 7.846], [9.115, 5.072, 6.827], [0.539, 13.737, 14.375], [7.44, 1.293, 4.846], [14.199, 13.675, 2.793], [1.269, 7.137, 6.939], [9.234, 9.029, 8.466], [8.079, 0.768, 14.25], [5.918, 11.231, 14.842]], "In": [[13.703, 9.626, 4.422], [6.062, 13.696, 7.445], [13.479, 6.461, 1.554], [13.513, 13.37, 10.523], [2.624, 0.496, 5.226], [13.321, 13.776, 6.563], [1.514, 3.969, 8.241], [6.223, 3.785, 12.369], [2.215, 11.088, 1.7], [14.529, 6.293, 12.311], [10.559, 13.227, 12.974], [6.471, 5.001, 3.574], [4.469, 2.624, 1.404], [7.763, 1.177, 10.351], [5.859, 7.969, 11.737], [13.074, 3.558, 5.854], [1.928, 10.15, 12.198], [5.856, 10.549, 4.716]], "Te": [[11.383, 7.75, 9.581], [11.847, 14.834, 8.714], [5.372, 14.302, 4.776], [12.431, 0.42, 1.679], [10.947, 8.211, 13.626], [3.036, 13.834, 0.394], [1.606, 12.637, 4.244], [8.046, 6.957, 2.395], [7.585, 9.939, 13.289], [5.302, 2.643, 9.915], [9.613, 14.797, 3.844], [8.608, 10.603, 3.862], [3.874, 5.251, 2.383], [13.992, 8.776, 7.08], [10.939, 11.005, 7.393], [8.411, 0.284, 7.781], [2.196, 1.204, 2.326], [14.435, 5.586, 4.393], [0.035, 8.666, 10.6], [2.982, 5.534, 10.133], [6.696, 13.47, 1.118], [0.704, 4.732, 0.692], [4.054, 13.58, 9.363], [10.311, 3.433, 5.138], [2.323, 2.867, 13.081], [1.163, 1.412, 9.567], [5.036, 7.79, 5.159], [10.612, 11.898, 0.642], [5.536, 6.079, 13.729], [13.64, 4.511, 8.462], [11.974, 4.923, 12.169], [4.287, 12.163, 13.093], [12.476, 12.244, 4.321], [12.329, 0.506, 12.516], [14.435, 1.126, 5.297], [0.371, 12.426, 8.111], [11.776, 8.548, 2.696], [2.036, 8.735, 14.549], [7.051, 6.939, 9.414], [9.303, 7.618, 6.11], [7.14, 2.489, 2.38], [13.863, 8.407, 14.244], [4.89, 9.85, 1.941], [6.878, 10.975, 7.475], [9.784, 3.977, 9.055], [1.084, 12.959, 11.929], [11.364, 4.623, 1.327], [5.434, 1.45, 13.864], [3.349, 11.265, 5.997], [3.963, 9.61, 10.276], [11.714, 11.295, 11.263], [7.886, 13.786, 12.171], [8.907, 2.843, 12.353], [14.337, 11.759, 0.84], [1.311, 8.758, 3.3], [3.134, 3.317, 6.015], [6.607, 4.352, 6.404]]}}, "structure_as_vasp_had_left_it": {"cubic_cell_side_angstrom": 14.907, "positions_angstrom": {"Ge": [[2.391, 8.462, 5.291], [3.347, 0.885, 11.144], [9.904, 5.831, 10.937], [8.758, 12.16, 6.081], [10.521, 5.464, 14.012], [5.494, 6.648, 7.862], [2.557, 8.065, 8.76], [8.791, 12.778, 2.454], [12.065, 6.68, 7.332], [14.274, 3.529, 14.143], [10.639, 6.173, 3.578], [13.957, 1.005, 14.703], [2.364, 5.604, 13.2], [9.405, 9.314, 0.647], [10.011, 12.845, 9.42], [1.795, 3.823, 3.707], [1.947, 14.485, 7.827], [9.163, 5.045, 6.876], [0.449, 13.735, 14.415], [7.272, 1.101, 4.958], [14.077, 13.731, 2.805], [0.913, 6.943, 6.692], [9.254, 8.972, 8.66], [7.916, 0.815, 14.306], [5.914, 11.31, 14.873]], "In": [[13.685, 9.816, 4.286], [5.95, 13.507, 7.543], [13.545, 6.943, 1.151], [13.48, 13.441, 10.535], [2.556, 0.335, 5.199], [13.181, 13.919, 6.576], [1.616, 3.966, 8.174], [6.22, 3.836, 12.372], [2.155, 11.136, 1.587], [0.022, 6.599, 12.122], [10.581, 13.316, 13.059], [6.521, 4.916, 3.716], [4.461, 2.529, 1.512], [7.755, 1.141, 10.426], [6.058, 8.024, 12.057], [13.149, 3.625, 5.981], [2.131, 10.269, 11.917], [5.671, 10.516, 4.695]], "Te": [[11.488, 7.752, 9.738], [11.758, 0.048, 8.781], [5.297, 14.044, 4.819], [12.244, 0.39, 1.663], [10.891, 8.182, 13.547], [3.022, 13.776, 0.326], [1.491, 12.525, 4.241], [8.215, 6.762, 2.49], [7.684, 10.077, 13.371], [5.268, 2.55, 9.958], [9.524, 14.727, 4.021], [8.497, 10.539, 3.829], [3.933, 5.168, 2.465], [13.844, 8.808, 6.918], [10.825, 11.068, 7.489], [8.311, 0.1, 7.855], [2.156, 1.101, 2.348], [14.601, 5.659, 4.528], [0.384, 8.787, 10.194], [3.383, 5.65, 9.677], [6.643, 13.533, 1.19], [0.94, 5.295, 0.662], [3.863, 13.499, 9.406], [10.389, 3.455, 5.165], [1.738, 2.935, 12.922], [1.134, 1.441, 9.558], [4.871, 7.701, 4.962], [10.595, 11.925, 0.693], [5.721, 6.048, 13.964], [13.768, 4.548, 8.569], [12.572, 4.846, 12.257], [4.344, 12.286, 13.066], [12.326, 12.343, 4.357], [12.358, 0.585, 12.573], [14.402, 1.177, 5.272], [0.179, 12.477, 8.09], [11.743, 8.646, 2.586], [1.966, 8.962, 14.327], [7.437, 6.737, 9.936], [9.296, 7.627, 6.235], [7.107, 2.353, 2.511], [13.837, 8.74, 13.838], [4.835, 9.852, 1.868], [6.747, 10.764, 7.447], [10.002, 3.931, 9.048], [1.031, 13.005, 11.946], [11.832, 4.688, 1.449], [5.272, 1.53, 13.88], [3.048, 10.97, 5.998], [4.407, 9.605, 10.336], [11.703, 11.368, 11.337], [7.872, 13.801, 12.247], [8.909, 2.879, 12.376], [14.236, 11.744, 0.908], [1.124, 8.76, 3.001], [3.233, 3.156, 5.985], [6.614, 4.373, 6.602]]}}, "notes_on_the_results": {"why_null": "Values of youngs_modulus_gpa, bulk_modulus_gpa and shear_modulus_gpa that aren't known to be sound are left out."}, "run_times": ["melt and quench on a learned NEP in LAMMPS, and an anneal on PET-MAD-S 1.6, 6 runs (100 atoms): 974 to 1,518 s each on 4 vCPUs (AMD EPYC).", "r²SCAN+rVV10 relaxation in our DFT code, 6 runs (100 atoms): 58 to 200 s each on 8 vCPUs (AMD EPYC).", "r²SCAN optical spectrum and HSE06 levels in our DFT code, 6 runs (100 atoms): 102 to 143 s each on 16 vCPUs (AMD EPYC)."]}